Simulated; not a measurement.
{"formula": "ZnF2", "space_group": "P4_2/mnm", "property": "the electronic and static permittivities, Born charges and optical vibrations at Γ", "method": {"name": "the dielectric response, starting from the crystal as relaxed in r²SCAN+D3", "program": "our DFT code", "run_in": "r²SCAN+D3", "as_run": ["Our DFT code calculated the response to a field and the vibrations at Γ by perturbation theory in r²SCAN+D3, for the relaxed crystal."], "by_quantity": ["birefringence: r²SCAN+D3, of the electrons alone, at long wavelengths; in size", "refractive index: r²SCAN+D3, of the electrons alone, at long wavelengths"], "in_general": "Perturbation theory gives the electronic permittivity and, except in most magnets, the Born charges. Where it can't take the ground state's functional, another stands in. Harmonic vibrations give the ions' part. Against measurements, r²SCAN's electronic permittivity was typically 5% off (HSE06's 2%), at worst 31% high or 66% low, and the top frequency 3%. Across 120 crystals, r²SCAN's static permittivity was typically 4% off below 20, and 21% above. Our DFT code gives the electrons' response and force constants. A repeat uses VASP. Our own scripts take slopes where runs give only forces or Berry phases, impose symmetry and sum rules, find the modes, and apply Gonze and Lee's formulas."}, "notes": ["Our DFT code calculated the response to a field and the vibrations at Γ by perturbation theory in r²SCAN+D3, for the relaxed crystal."], "values": {"electronic_permittivity": 2.42, "static_permittivity": 7.5, "refractive_index": 1.555, "birefringence": 0.032, "lowest_optical_vibration_at_Γ_in_cm⁻¹": 51, "highest_vibration_at_Γ_without_the_longitudinal_shift_in_cm⁻¹": 528, "highest_vibration_at_Γ_with_the_longitudinal_shift_in_cm⁻¹": 528}, "structure": {"cell": {"a": 4.689, "c": 3.122}, "sites": [["Zn", "2a", 0, 0, 0], ["F", "4f", 0.303, 0.303, 0]], "relaxed_in": "r²SCAN+D3", "starting_structure": "a measured one from the Crystallography Open Database"}, "notes_on_the_results": {"notes": ["Electronic permittivity ε∞, with the ions held: 2.39 in the plane of a and b and 2.48 along c, with a mean of 2.42. Well below the gap and above the vibrations, the mean gives a refractive index of 1.555, and the birefringence is 0.032, with the higher index for a field along c.", "Born charges in e, as means over directions: Zn +2.29, F −1.15 (principal values −1.52, −1.21 and −0.71).", "Static permittivity, with the ions free and the cell held: 8.05 in the plane of a and b and 6.32 along c, with a mean of 7.47. Of the 5.05 that the ions add to the mean, 2.87 comes from the vibration at 167 cm⁻¹ (kinetic energy 73% F and 27% Zn), 1.28 from that at 301 cm⁻¹ (63% F and 37% Zn) and 0.83 from that at 397 cm⁻¹ (88% F and 12% Zn). The polar vibrations' mean frequency, weighted by what each adds and taken over inverse squares, is 202 cm⁻¹.", "Optical vibrations at Γ, without the longitudinal shift, in cm⁻¹: 51, 119, 167* (×2), 249* (×2), 252 (×2), 252, 301*, 350, 365, 397* (×2), 528. Those marked * are infrared-active. The lowest one's kinetic energy is 100% F, and the highest one's 100% F. With the field that a long polar wave brings, the polar vibrations reach 513 cm⁻¹ at most, so the highest frequency is still the 528 of one that isn't polar."]}, "run_times": {"this_calculation": ["Our DFT code, r²SCAN+D3 DFPT Γ-point phonons, permittivity and Born charges with their ground state (6 atoms, 128 k-points): 41 s on 4 vCPUs (Intel Xeon)."]}}